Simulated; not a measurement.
{"formula": "ZnC4N6", "space_group": "Pnma", "property": "barrier to an ion's migration", "of": {"ion": "Zn", "charge": 2, "mechanism": "vacancy", "path": "the easiest"}, "method": {"name": "a search for hops in the learned potential PET-MAD, which gave no path to be calculated in r²SCAN+rVV10", "program": "UPET 0.3.1 and ASE 3.30", "known_error": "For doubly charged ions in crystals without moments we have compared only four barriers with measurements, which plain r²SCAN missed by 0.1 to 0.3 eV, three of them too low."}, "notes": ["Within one search, any second potential only recalculates the energies, with no atom moved, and its figures aren't given here.", "The remaining notes are on the crystal's structure and ground state.", "The gap in r²SCAN+rVV10 is typically 20 to 30% too narrow, by our tests."], "caution": "Some of these results are doubtful; see the notes after them.", "structure": {"cell": {"a": 7.66, "b": 7.6, "c": 11.33}, "sites": [["Zn", "4c", 0.2162, 0.25, 0.1558], ["C", "4c", 0.0641, 0.25, 0.478], ["C", "4c", 0.3625, 0.25, 0.4724], ["C", "8d", 0.2259, 0.1007, 0.7755], ["N", "4c", 0.004, 0.25, 0.0649], ["N", "4c", 0.1613, 0.25, 0.8039], ["N", "4c", 0.2154, 0.25, 0.5259], ["N", "4c", 0.4187, 0.25, 0.0525], ["N", "8d", 0.226, 0.0425, 0.2569]], "relaxed_in": "r²SCAN+rVV10", "starting_structure": "a measured one from the Crystallography Open Database"}, "values": {"barrier_eV": null}, "ground_state": {"method": "r²SCAN+rVV10", "program": "dft", "energy_above_hull_meV_per_atom": 293, "magnetic_order": "none"}, "notes_on_the_results": {"notes": ["No barrier is given, since in the learned potential PET-MAD the atoms round the vacancy rearrange too far for it to be followed from site to site, which can be a sign that the crystal itself is unstable. That rests on structures that the potential relaxed and DFT didn't."]}, "run_times": {"this_property": ["The learned potential PET-MAD, relaxations and nudged elastic bands for a vacancy's hops, unfinished (87 atoms): 79 s on 16 vCPUs (Intel Xeon)."]}}